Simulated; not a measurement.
{"material": "amorphous Sb₂₄As₅Te₄₅.₄S₂₅.₆", "family": "chalcogenide glasses", "design": {"Ge": 0, "As": 5, "Sb": 24, "Si": 0, "Ga": 0, "chalcogens": {"Te": 64, "S": 36}}, "nominal_atomic_percent": {"Sb": 24, "As": 5, "Te": 45.44, "S": 25.56}, "method": "One small cell of this glass, which a learned potential quenched from the melt. r²SCAN-D3 in the DFT code relaxed the atoms without spin, in a cell whose volume the potential had set, and HSE06 was run on the result. A gap lies between a cell's highest filled and lowest empty levels at Γ. The gap without tail states leaves about four orbitals per hundred atoms out of each band. The formation energy is from the elements' crystals, with no correction. The quench is many orders of magnitude faster than any real melt's, and the glass has no hydrogen or pores, so a deposited film may be denser or lighter. This composition may crystallise or unmix when it is really melted. In tests r²SCAN-D3 lowered the potential's resting cells by 20 to 75 meV/atom, so the potential's structures are approximate. No glass with Sb and without Ge was compared with measurements. In such selenides this potential has given Sb four Se at 2.72 Å, where measured Ge–Ga–Sb–Se glasses have three at 2.58 Å, so this network may be its artefact.", "check_against_measurements": "None of these values has been checked against measurements.", "atoms_in_the_cell": {"As": 4, "S": 21, "Sb": 20, "Te": 37}, "shows_crystalline_order": false, "formation_energy_ev_per_atom": -0.036, "r2scan_gap_ev": 0.315, "r2scan_gap_without_tail_states_ev": 1.069, "hse06_gap_ev": 0.491, "hse06_gap_without_tail_states_ev": 1.395, "relaxation": {"converged": true, "steps": 29, "energy_change_ev": -2.94, "largest_force_left_ev_per_angstrom": 0.06}, "structure_from_the_learned_potential": {"cubic_cell_side_angstrom": 13.758, "positions_angstrom": {"As": [[12.989, 5.561, 13.23], [0.23, 3.115, 6.286], [9.174, 10.338, 12.886], [13.564, 9.185, 6.833]], "S": [[1.902, 4.696, 2.246], [0.608, 0.602, 13.654], [11.294, 2.643, 0.5], [6.117, 13.211, 0.383], [6.162, 7.518, 7.121], [12.399, 4.17, 3.751], [13.597, 1.944, 10.508], [12.955, 8.706, 8.996], [7.389, 10.064, 9.047], [8.338, 6.399, 9.512], [8.025, 12.866, 7.065], [11.998, 5.823, 11.232], [4.588, 5.203, 5.078], [12.885, 10.742, 0.293], [5.881, 4.129, 8.356], [4.689, 0.634, 7.675], [10.684, 9.851, 2.989], [7.711, 9.871, 5.263], [12.607, 11.232, 6.83], [1.082, 5.951, 5.543], [10.659, 9.125, 11.704]], "Sb": [[13.364, 2.091, 1.679], [3.183, 7.217, 5.801], [10.705, 11.534, 1.183], [10.34, 4.177, 2.288], [12.505, 0.331, 12.003], [5.787, 10.938, 13.261], [3.956, 13.669, 1.388], [11.584, 10.801, 9.082], [6.986, 5.105, 6.175], [8.483, 8.242, 7.832], [1.136, 0.461, 9.055], [5.776, 6.364, 9.445], [4.141, 2.771, 6.471], [9.875, 6.783, 12.13], [0.647, 11.924, 1.803], [0.16, 6.137, 3.253], [2.904, 5.915, 0.34], [9.733, 11.234, 4.835], [6.341, 11.105, 7.018], [7.07, 1.241, 7.871]], "Te": [[8.249, 12.957, 3.078], [1.986, 2.086, 4.4], [6.946, 0.548, 10.932], [3.279, 9.274, 9.631], [2.556, 10.356, 7.222], [2.129, 13.119, 5.174], [5.044, 12.168, 10.314], [1.971, 3.999, 12.232], [11.633, 6.112, 7.682], [9.847, 3.074, 9.3], [6.093, 6.284, 2.596], [4.64, 12.684, 4.042], [7.452, 2.574, 1.284], [0.825, 7.668, 13.347], [7.023, 9.962, 1.907], [6.912, 7.562, 0.266], [12.9, 0.737, 6.826], [4.302, 2.489, 11.549], [10.228, 3.926, 6.64], [3.207, 8.581, 3.124], [8.306, 3.487, 12.498], [11.098, 6.806, 1.058], [10.677, 0.486, 8.788], [0.006, 11.818, 10.649], [0.742, 9.685, 3.689], [11.378, 7.787, 5.494], [4.717, 2.679, 1.817], [1.943, 3.405, 8.295], [8.554, 6.488, 3.95], [9.305, 12.559, 11.408], [5.972, 5.011, 12.296], [2.685, 6.579, 8.919], [3.099, 10.505, 0.23], [12.307, 13.59, 3.185], [9.689, 1.396, 4.277], [6.958, 2.332, 4.975], [3.031, 13.584, 11.638]]}}, "structure_relaxed_by_dft": {"cubic_cell_side_angstrom": 13.758, "positions_angstrom": {"As": [[13.072, 5.365, 13.084], [0.093, 3.418, 6.679], [9.415, 10.206, 12.679], [0.09, 9.481, 7.005]], "S": [[1.23, 4.661, 1.876], [0.371, 0.313, 13.554], [11.43, 2.508, 0.611], [5.854, 13.422, 0.212], [6.228, 7.469, 7.312], [12.298, 4.18, 3.835], [0.101, 2.092, 10.492], [13.023, 8.812, 9.025], [7.636, 9.985, 9.223], [8.392, 6.227, 9.77], [7.941, 12.907, 6.95], [11.945, 5.678, 11.127], [4.706, 5.334, 4.823], [12.871, 10.43, 0.214], [5.57, 4.099, 8.472], [4.483, 0.539, 7.429], [10.604, 9.794, 3.128], [7.899, 9.784, 5.512], [12.476, 11.214, 6.757], [1.253, 5.985, 5.502], [10.709, 9.065, 11.305]], "Sb": [[13.456, 1.731, 1.721], [3.332, 7.288, 5.54], [10.908, 11.471, 1.323], [10.383, 4.174, 2.201], [12.253, 0.647, 11.642], [5.776, 11.028, 13.4], [3.848, 13.56, 1.566], [11.389, 10.685, 9.078], [6.921, 5.239, 6.116], [8.6, 8.037, 8.055], [1.309, 0.43, 9.052], [5.356, 6.231, 9.54], [3.906, 2.708, 6.321], [9.758, 6.474, 11.968], [0.848, 11.73, 1.318], [13.633, 6.294, 3.419], [2.881, 5.896, 0.606], [9.706, 11.382, 4.814], [6.509, 10.949, 7.202], [6.825, 1.214, 7.668]], "Te": [[8.291, 12.923, 2.845], [1.464, 1.968, 4.94], [7.071, 0.615, 10.458], [2.907, 9.383, 10.019], [2.377, 10.952, 7.811], [2.143, 12.375, 4.629], [5.199, 12.303, 10.292], [2.729, 4.396, 11.916], [11.702, 6.2, 7.696], [9.557, 3.331, 9.216], [6.123, 6.46, 2.404], [4.849, 12.412, 3.972], [6.766, 2.703, 1.868], [0.993, 7.415, 12.928], [6.871, 10.188, 2.127], [7.419, 7.966, 0.44], [12.697, 1.014, 6.954], [4.659, 2.432, 11.971], [10.086, 4.172, 6.622], [3.515, 8.475, 2.921], [8.833, 3.71, 12.677], [11.355, 6.598, 0.969], [10.659, 0.733, 8.891], [13.464, 12.087, 10.552], [1.144, 9.822, 3.706], [11.533, 7.667, 5.393], [4.062, 2.575, 2.245], [2.137, 3.433, 8.401], [8.468, 6.606, 4.004], [9.339, 12.541, 11.792], [6.268, 4.761, 12.454], [2.565, 6.865, 8.895], [3.044, 10.281, 13.647], [12.485, 13.172, 3.259], [9.697, 1.314, 4.332], [7.147, 2.416, 4.626], [2.989, 13.571, 11.377]]}}, "run_times": ["a learned potential's quench at 0.5 K/ps in LAMMPS, 4 melts to a run, 4 runs (399 to 401 atoms): 6,592 to 6,967 s each on 4 vCPUs (AMD EPYC).", "a learned potential's quench of 6 small cells in LAMMPS (82 atoms): 261 s on 4 vCPUs (AMD EPYC).", "r²SCAN-D3 relaxation, 6 runs (77 to 83 atoms): 145 to 732 s each on 16 vCPUs (AMD EPYC).", "r²SCAN-D3 single point, 6 runs (77 to 83 atoms): 9 to 30 s each on 16 vCPUs (AMD EPYC, Intel Xeon).", "HSE06 single point, 6 runs (77 to 83 atoms): 23 to 60 s each on 16 vCPUs (AMD EPYC, Intel Xeon)."]}